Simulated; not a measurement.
{"formula": "YMgPt4Ga2", "space_group": "R-3m", "property": "orbital make-up of the electronic states", "method": {"name": "r²SCAN, with Löwdin's projections of the states", "program": "our DFT code", "known_error": "In our tests on 61 crystals, our DFT code and VASP agreed within 0.05 eV on a centre and 1 point on a share nine times in ten, but another choice of orbitals often changes a share by 10 to 60% of itself, and typically moves a centre by 0.1 eV, or by 0.3 for an early metal's d and 0.7 for a metal's p."}, "notes": ["Our DFT code projects the states on free atoms' orbitals, made orthogonal by Löwdin's method, and our own script averages over energy, so counts and shares are approximate.", "A shell's centre is the mean energy of the middle 80% of its filled states, over all its element's atoms, and its marks are the means around their 10% and 90% points. Its count includes its share of the bonds, so a formally empty shell has one too.", "Energies are from the Fermi level, and states are counted down to −12 eV, or −17 for Y 4d, Ga 4s and Ga 4p. A shell may have gaps between its marks, so its centre is a mean and needn't be a level. Weight in a distant band can pull a mark far out, and the centre too.", "Densities of states are of both spins, and are converged to about 5%, except beside narrow peaks and in dips. Those at the Fermi level are averaged over about 0.1 eV, so beside a steep edge they take in its tail.", "The rest of the states lies in shells that aren't named, such as most elements' outer s, or in no orbital, as between the atoms. Most metals' empty p shells aren't projected on, so their neighbours' counts and shares take in part of that weight.", "The d shell of Y is wide enough to take in part of the neighbours' states, so its weight in the filled states and at the Fermi level can be too high.", "These states are calculated without spin–orbit coupling, which would split Pt 5d."], "values": {"filled_shells": {"Y 4d": {"electrons_per_atom": 1.9, "centre_eV": -2.59, "lower_mark_eV": -6.2, "upper_mark_eV": -0.3}, "Pt 5d": {"electrons_per_atom": 9.1, "centre_eV": -3.49, "lower_mark_eV": -5.4, "upper_mark_eV": -1.9}, "Ga 4s": {"electrons_per_atom": 1.2, "centre_eV": -7.38, "lower_mark_eV": -9.3, "upper_mark_eV": -2.0}, "Ga 4p": {"electrons_per_atom": 2.4, "centre_eV": -3.95, "lower_mark_eV": -6.7, "upper_mark_eV": -0.6}}, "states_at_the_fermi_level_per_eV_per_atom": 0.42, "mean_states_per_eV_per_atom_in_ranges_from_the_fermi_level": {"−1.5 to 0 eV": 0.4, "−0.3 to 0 eV": 0.35, "0 to 0.3 eV": 0.36, "0 to 1.5 eV": 0.34}, "shares_at_the_fermi_level_percent": {"Pt 5d": 27, "Ga 4p": 23, "Y 4d": 22, "Ga 4s": 4, "the rest": 24}, "states_at_the_fermi_level_per_eV_per_atom_of_its_element": {"Y 4d": 0.73, "Pt 5d": 0.23, "Ga 4s": 0.066, "Ga 4p": 0.4}}, "structure": {"cell": {"a": 4.306, "c": 25.419}, "sites": [["Y", "3a", 0, 0, 0], ["Mg", "3b", 0, 0, 0.5], ["Pt", "6c", 0, 0, 0.1313], ["Pt", "6c", 0, 0, 0.4001], ["Ga", "6c", 0, 0, 0.2434]], "relaxed_in": "r²SCAN", "starting_structure": "a calculated one from the Alexandria database"}, "ground_state": {"method": "r²SCAN", "program": "our DFT code", "energy_above_hull_meV_per_atom": 91, "magnetic_order": "none"}, "notes_on_the_results": {"notes": ["Within 1.5 eV of the Fermi level the density of states, per eV and atom and averaged over about 0.1 eV, is highest (0.61) at the lower end of that range. Within 1.5 eV of the Fermi level it is lowest (0.22) at +0.55 eV."]}, "run_times": {"this_property": ["Our DFT code, r²SCAN single point with density of states (8 atoms, 10×10×10 k-mesh, 18×18×18 k-mesh for the density of states): 49 s on 16 vCPUs (Intel Xeon)."]}}